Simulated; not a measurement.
{"formula": "FrMn4O8", "space_group": "C2/m", "property": "relaxed structure and formation energy", "method": {"name": "r²SCAN+U (U = 1.7 eV on Mn)", "program": "dft", "known_error": "On oxides and halides with a U in our tests, it missed measured formation enthalpies by 0.03 eV per atom and volumes by 1% on average."}, "notes": ["DFT took every step of the relaxation. No distortion of lower symmetry was looked for, except any that an order of spins or orbitals brings, so the crystal may be unstable against one.", "The values with spin–orbit coupling rest on a further run, with no atom moved and the spins started along c. All the others leave it out.", "The hull is built from a list of measured and predicted phases of these elements, in the same method. Most of those were relaxed by a learned potential and then loosely by DFT, which in a few left the potential's cell as it was.", "The energies of the metals with a U, and of O₂, F₂ and Cl₂, each have a shift that is fitted to measured formation enthalpies.", "A label such as Mn1 counts that element's sites, in the structure's order.", "The formation energy is relative to bcc Fr (a calculated form, as the solid has never been made), Mn's fitted energy and O₂'s fitted energy.", "Nearly all the compounds of Fr from which the hull is built are copies of like elements' compounds, so a missing competing phase is likelier than usual.", "Francium has no stable isotope, so this crystal is radioactive.", "In our tests on oxides, the gap in r²SCAN with a U missed measured ones by 0.5 eV on average, and was about as often too wide as too narrow.", "r²SCAN+U can choose the wrong magnetic order, or give one to a crystal that really has none."], "caution": "Some of these results are doubtful; see the notes after them.", "values": {"formation_energy_eV_per_atom": -1.92, "energy_above_hull_meV_per_atom": 6, "band_gap_eV": 0.27, "gap_is_direct": false, "least_direct_gap_eV": 0.53, "density_g_per_cm3": 4.41, "volume_Å3_per_atom": 16.54, "magnetic_order": "ferrimagnetic", "kind_of_order_is_decided_in_this_method": false, "net_moment_μB_per_formula_unit": 1.0, "formation_energy_with_spin_orbit_eV_per_atom": -1.921, "band_gap_with_spin_orbit_eV": 0.27, "dimensions_of_bonding": 3, "is_polar": false, "nearest_neighbours_Å": {"Mn–O": 1.88, "Fr–O": 3.16}, "neighbours": {"Fr": "6 O (4 at 3.16 and 2 at 3.20 Å)", "Mn1 and Mn3": "6 O at 1.88 to 1.94 Å [MnO₆ octahedron, angles 82 to 98°]", "Mn2": "6 O (2 at 1.90 and 4 at 2.04 Å) [MnO₆ octahedron, angles 80 to 100°]", "O1": "3 Mn (1 at 1.93 and 2 at 1.94 Å)", "O2 and O3": "3 Mn at 1.88 to 2.04 Å and 1 Fr at 3.16 to 3.20 Å"}, "shortest_distances_of_other_pairs_Å": {"Mn–Mn": 2.87}, "lowest_mixture_of_other_formulas": [{"formula": "FrMn3O6", "space_group": "C2", "share_of_atoms": 0.769, "formation_energy_eV_per_atom": -1.954, "structure_is_by_analogy": true}, {"formula": "MnO2", "space_group": "P4_2/mnm", "share_of_atoms": 0.231, "formation_energy_eV_per_atom": -1.836, "structure_is_from": "the Materials Project"}], "energy_above_that_mixture_meV_per_atom": 6}, "structure": {"cell": {"a": 9.902, "b": 5.846, "c": 8.167, "beta": 114.57}, "sites": [["Fr", "2a", 0, 0, 0], ["Mn", "2c", 0, 0, 0.5], ["Mn", "2d", 0, 0.5, 0.5], ["Mn", "4f", 0.25, 0.25, 0.5], ["O", "4i", 0.2135, 0, 0.632], ["O", "4i", 0.2894, 0, 0.3734], ["O", "8j", 0.0426, 0.2338, 0.3671]], "relaxed_in": "r²SCAN+U (U = 1.7 eV on Mn)", "before_relaxation": {"source": "a guess, made by putting other elements into another crystal's structure, with its cell estimated from like compounds, by learned potentials and a fit to DFT's volumes", "space_group": "C2/m", "cell": {"a": 9.945, "b": 5.864, "c": 8.063, "beta": 114.77}, "sites": [["Fr", "2a", 0, 0, 0], ["Mn", "2c", 0, 0, 0.5], ["Mn", "2d", 0, 0.5, 0.5], ["Mn", "4f", 0.25, 0.25, 0.5], ["O", "4i", 0.2135, 0, 0.6347], ["O", "4i", 0.2885, 0, 0.37], ["O", "8j", 0.0408, 0.2364, 0.3645]]}}, "notes_on_the_results": {"notes": ["Through its 6 O, each Mn shares edges with 6 Mn. That count leaves out Fr.", "Another structure of this formula, one built by analogy in space group I4/m, lies 73 meV per atom above the crystal.", "The relaxed crystal is itself among the listed phases, one built by analogy with a form of CsMn₄O₈.", "The magnetic order is undecided, since the lowest states are too close to rank with confidence.", "Occupations of the d shells' natural orbitals, out of 1 for each spin, with U = 1.7 eV on Mn: Mn1, majority 0.99 × 3, 0.50, 0.49 and minority 0.35, 0.32, 0.13, 0.11 × 2; Mn2, majority 1.00, 0.99 × 2, 0.96, 0.47 and minority 0.24, 0.19, 0.07 × 2, 0.06; Mn3, majority 0.99 × 3, 0.50, 0.47 and minority 0.33 × 2, 0.17, 0.11, 0.10.", "The electrons with a U may settle in several states, and this is the lowest that a search found in this cell.", "The band gap runs from the top of the valence bands at the zone-boundary point k = (1, 0, −0.5) in the majority spin to the bottom of the conduction bands at a point near k = (0.45, 0.43, 0.07) in the other. The least direct gap within one spin lies at the zone-boundary point k = (1, 0, 0). Here k is in the reciprocal axes of the conventional cell."]}, "run_times": {"relaxation_and_ground_state": ["r²SCAN+U single point, 17 runs (13 atoms, spin-polarised): from 19 s (24 k-points, light settings) to 93 s (96 k-points, light settings) on 4 vCPUs (Intel Xeon), summing to 15 min.", "r²SCAN+U single point, 25 runs (spin-polarised): from 19 s (13 atoms, 128 k-points, light settings) to 2.4 min (26 atoms, 96 k-points) on 16 vCPUs (Intel Xeon), summing to 23 min.", "r²SCAN+U search for the lowest filling of the orbitals, 2 runs (13 atoms, 15 k-points, spin-polarised, light settings): 21 to 53 s each on 4 vCPUs (Intel Xeon).", "r²SCAN+U relaxation, 6 runs (spin-polarised): from 74 s (13 atoms, 96 k-points, 5 steps) to 5.4 min (26 atoms, 48 k-points, 6 steps) on 16 vCPUs (Intel Xeon), summing to 15 min.", "r²SCAN+U single point with band energies, 3 runs (13 atoms, spin-polarised): from 18 s (63 k-points, bands at 16 k-points) to 65 s (192 k-points, bands at 174 k-points) on 16 vCPUs (Intel Xeon), summing to 2.2 min.", "r²SCAN+U+SOC single point with band energies (13 atoms, 63 k-points, bands at 16 k-points): 1.9 min on 16 vCPUs (Intel Xeon).", "Together these used 12 vCPU-hours."]}}